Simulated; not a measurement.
{"subject": "Diffusion of one Cl adatom on Ta(110)", "series": ["Adatoms on Ta(110), in which the adatom changes", "Cl adatoms on metals' bcc (110) faces, in which the substrate's metal changes"], "substrate": "The cell has Ta₆₄ and one adatom, in 11.41 × 11.41 Å at 109°, and is 22.5 Å high. It was cut from the bcc crystal (a = 3.294 Å in r²SCAN+rVV10), with close-packed rows along x, and its lowest 32 atoms are held. The clean slab was relaxed in each semilocal method, also from one random shake, which found nothing lower by over 0.02 eV. No other reconstruction was tried, whatever the real face does.", "method": {"r²SCAN+rVV10": "Plane-wave PAW in the DFT code, with a cutoff of 450 eV (the middle of a smooth one), 3 × 3 k-points centred on Γ, Gaussian smearing of 0.15 eV extrapolated to zero, and a dipole correction. Sites and saddles were run without spin, unless a test of each found a lower magnetic state. Each site and saddle is converged to 0.03 eV/Å on DFT's own forces, and each saddle's DFT curvature along its path is negative or nearly zero, unless a doubt says otherwise. Forces had an SCF tolerance of 1e-6 eV an atom, which is looser than the default. Each energy had the default, and the program's search for lower electronic states.", "PBEsol": "Converged in the same way at its own lattice constant (-0.4%), with a cutoff of 420 eV. Its points began at r²SCAN+rVV10's, and it had no search of its own for other sites or paths.", "RPBE": "Converged in the same way at its own lattice constant (+1.4%), with a cutoff of 420 eV. Its points began at r²SCAN+rVV10's, and it had no search of its own for other sites or paths.", "search": "The learned potential PET-MAD-S v1.6.0 and then PET-OMAD-S v1.0.0, corrected to this case's 11 r²SCAN+rVV10 points, proposed the structures. From 6 unlike places it found 1 site and traced 3 paths between sites. Exchange with the surface's atoms isn't covered. Every energy here is DFT's, but which sites a saddle joins, and the stability of each point in other directions, rest on that corrected potential.", "left_out": "The energies have no zero-point or thermal part, and no spin–orbit coupling. The cell is neutral, and the surface has no defects but those named."}, "known_errors": ["Against 87 measured barriers on flat faces, mostly of metals, r²SCAN+rVV10's median error is 26% (0.08 eV), more often too high than too low, which misses our mark of 20%. Between cases that share an adatom or a substrate and differ by over 0.1 eV, it has the right order in 169 of 186 pairs, with a mean error of 47% of the mean difference. The measurements have errors too, and those of different laboratories sometimes differ severalfold. On the 67 that all three have, the median errors are 25% in r²SCAN+rVV10, 26% in PBEsol and 19% in RPBE.", "Against 26 measured adsorption energies of metal atoms, nearly all on metals, r²SCAN+rVV10's median error is 26% (0.53 eV; always guessing the measured median gives 15%), and it binds too strongly in 21. That misses our mark of 10%.", "A harder search from other starts, begun on another potential, was made for 24 random cases of this sort. It changed none of 31 barriers by over 0.03 eV, and 2 more had a value in only one of the searches. Rearranged structures are only met by chance, and it met one over 0.1 eV below the usual search's lowest in 1 of those cases. In one its lowest site was 1.6 eV (20%) higher.", "In 15 random cases on flat metals, two more layers with a finer k-mesh and more vacuum changed barriers by a mean of 0.01 eV (2% of their mean size) and at most 0.03 eV, and adsorption energies by a mean of 0.04 eV (1% or less of their mean size) and at most 0.14 eV. In 1 case the larger cell gave no barrier. In one more the two cells' lowest sites were unlike structures, 2.8 eV apart.", "In 11 random cases on flat metals, a wider cell changed barriers by a mean of 0.01 eV (3% of their mean size) and at most 0.07 eV, and adsorption energies by a mean of 0.04 eV (1% of their mean size) and at most 0.11 eV. In one more the two cells' lowest sites were unlike structures, 1.1 eV apart."], "meanings": "An adsorption energy is from the clean slab and the free atom, and is negative where the atom binds. A barrier for hopping is the highest saddle on the lowest route that was found from the adatom's lowest site to a copy of it, less that site's energy. A structure counts as rearranged, and not as a site, if an atom of the slab has left its place, or if the adatom lies over 2 Å below where it would touch the slab from above (by covalent radii).", "energies_eV": {"barrier for hopping, in the easiest direction": {"r²SCAN+rVV10": 0.39, "PBEsol": 0.37, "RPBE": 0.272}, "adsorption energy": {"r²SCAN+rVV10": -5.113, "PBEsol": -5.056, "RPBE": -4.305}}, "agreement_between_methods": ["The barrier for hopping spans 0.118 eV among these 3 methods, or 34% of their mean size.", "The adsorption energy spans 0.808 eV among these 3 methods, or 17% of their mean size.", "They agree on the sign of each energy that more than one of them gives."], "rates_per_second": {"about": "At 25, 100, 250 and 400 °C, for crossing one copy of that saddle from the site that its barrier counts from, by transition-state theory with no tunnelling or recrossing. Every method takes r²SCAN+rVV10's prefactors, which treat the adatom alone, on a held slab, as a quantum harmonic oscillator. The prefactors haven't been checked against measurements, and an error of 0.1 eV in a barrier changes a rate 49-fold at 25 °C and 5.6-fold at 400 °C.", "hopping, in the easiest direction": {"prefactor": "1.6e12, 1.6e12, 1.6e12, 1.6e12 (from vibrations of 1.6, 5.9 and 7.3 THz at the site, and 5.5 and 7.7 THz across the saddle)", "r²SCAN+rVV10": "4.1e5, 8.7e6, 2.8e8, 1.9e9", "PBEsol": "9.0e5, 1.6e7, 4.4e8, 2.7e9", "RPBE": "4.1e7, 3.4e8, 3.9e9, 1.5e10", "fastest_over_slowest": "99, 39, 14, 7.6"}}, "routes_in_r²SCAN+rVV10": {"barrier for hopping, in the easiest direction": "Routes of this height span the whole plane. On the corrected potential one of them has 2 moves, of 2.5 and 0.4 Å, and advances by (-2.9, 0.0) Å."}, "sites_and_saddles_in_r²SCAN+rVV10": {"lowest site": {"place": "0.2 Å from a long bridge (the lattice's own site)", "nearest_neighbours_A": "2 Ta at 2.52, 1 Ta at 2.80", "height_over_the_clean_slab's_outermost_atom_A": 1.83, "most_displaced_atom_of_the_slab": "Ta, by 0.13 Å", "adatom's_Bader_charge_e": -0.72, "adatom's_Hirshfeld_moment_muB": 0.0, "change_in_the_work_function_eV": -0.14, "atoms_around_the_adatom_A": "Cl 0.00 0.00 0.00; Ta -1.21 -1.31 -1.78; Ta 0.83 1.57 -1.78; Ta 1.75 -1.24 -1.79; Ta -2.12 1.50 -1.81; Ta -0.18 0.13 -4.01"}, "saddle of the hop": {"energy_over_the_lowest_site_eV": 0.39, "place": "a short bridge", "nearest_neighbours_A": "2 Ta at 2.49", "height_over_the_clean_slab's_outermost_atom_A": 1.98, "most_displaced_atom_of_the_slab": "Ta, by 0.15 Å", "adatom's_Bader_charge_e": -0.7, "adatom's_Hirshfeld_moment_muB": 0.0, "change_in_the_work_function_eV": -0.12, "adatom's_rough_share_of_the_motion_along_the_path": 0.95, "atoms_around_the_adatom_A": "Cl 0.00 0.00 0.00; Ta 1.57 -0.01 -1.93; Ta -1.57 0.01 -1.93; Ta 0.43 2.77 -1.97; Ta -0.43 -2.77 -1.97; Ta -2.43 2.71 -1.99; Ta 2.43 -2.71 -1.99"}}, "clean_surface": {"work_function_eV": {"r²SCAN+rVV10": 4.99, "PBEsol": 4.88, "RPBE": 4.65}, "top_layer's_d_band_centre_from_the_Fermi_level_eV": {"r²SCAN+rVV10": {"Ta": 1.23}}}, "free_atom": {"moment_muB": {"r²SCAN+rVV10": 1.0, "PBEsol": 1.0, "RPBE": 1.0}}, "run_times": ["r²SCAN+rVV10 relaxation of a bulk metal in the DFT code (1 atoms): 12 s on 8 vCPUs (AMD EPYC).", "r²SCAN+rVV10 relaxation of a clean slab (64 atoms): 846 s on 16 vCPUs (AMD EPYC).", "search for sites and paths on the learned potential PET-MAD-S v1.6.0 (65 atoms): 46 s on 8 vCPUs (AMD EPYC).", "r²SCAN+rVV10 single points that steer the search in the DFT code, 2 runs (65 atoms): 103 to 319 s each on 16 vCPUs (Intel Xeon 6975P-C).", "search for sites and paths on the learned potential PET-OMAD-S v1.0.0, corrected to the DFT points so far, 2 runs (65 atoms): 119 to 196 s each on 8 vCPUs (AMD EPYC).", "r²SCAN+rVV10 points that settle a minimum, and its search for lower states, in the DFT code (65 atoms): 2,460 s on 16 vCPUs (AMD EPYC 9755).", "r²SCAN+rVV10 points that settle a saddle, and its search for lower states, in the DFT code (65 atoms): 1,791 s on 16 vCPUs (AMD EPYC).", "r²SCAN+rVV10 single point of a clean slab, with the search for lower states, in the DFT code (64 atoms): 767 s on 16 vCPUs (AMD EPYC).", "r²SCAN+rVV10 states of a free atom in the DFT code (1 atoms): 175 s on 8 vCPUs (AMD EPYC).", "r²SCAN+rVV10 single points for the adatom's vibrations in the DFT code, 2 runs (65 atoms): 369 to 694 s each on 16 vCPUs (Intel Xeon).", "PBEsol relaxation of a bulk metal in the DFT code (1 atoms): 8 s on 8 vCPUs (AMD EPYC).", "PBEsol relaxation of a clean slab, 2 runs (64 atoms): 30 to 420 s each on 16 vCPUs (AMD EPYC).", "PBEsol single point of a clean slab, with the search for lower states, in the DFT code (64 atoms): 391 s on 16 vCPUs (AMD EPYC).", "PBEsol states of a free atom in the DFT code (1 atoms): 29 s on 8 vCPUs (AMD EPYC).", "PBEsol points that settle a minimum, and its search for lower states, in the DFT code (65 atoms): 498 s on 16 vCPUs (Intel Xeon).", "PBEsol points that settle a saddle, and its search for lower states, in the DFT code (65 atoms): 1,213 s on 16 vCPUs (AMD EPYC 9755).", "RPBE relaxation of a bulk metal in the DFT code (1 atoms): 9 s on 8 vCPUs (AMD EPYC).", "RPBE relaxation of a clean slab, 2 runs (64 atoms): 38 to 529 s each on 16 vCPUs (AMD EPYC).", "RPBE single point of a clean slab, with the search for lower states, in the DFT code (64 atoms): 413 s on 16 vCPUs (AMD EPYC).", "RPBE states of a free atom in the DFT code (1 atoms): 31 s on 8 vCPUs (AMD EPYC).", "RPBE points that settle a minimum, and its search for lower states, in the DFT code (65 atoms): 1,151 s on 16 vCPUs (AMD EPYC 9755).", "RPBE points that settle a saddle, and its search for lower states, in the DFT code (65 atoms): 649 s on 16 vCPUs (AMD EPYC)."]}